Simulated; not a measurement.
{"formula": "La2Pt6SiSb", "space_group": "Pmmn", "property": "Bader charges", "method": {"name": "r²SCAN, with Bader's analysis of the density", "program": "our DFT code", "known_error": "In our tests on over 100 crystals, our DFT code's and VASP's mean charges of an element differed by 0.01 e in the median, and by about 0.3 e at most, in perchlorates, where our DFT code's match a calculation with all the electrons."}, "notes": ["Sites are numbered by element in the order of the structure's list, and are given only where an element's atoms differ by 0.05 e or more.", "A Bader charge is not an oxidation state: in a salt it's usually smaller, and in an alloy it also counts how the atoms share the space.", "Our own script averages the atoms' charges, and gives any maximum of the density on a bond between two like atoms of a non-metal or metalloid to those atoms.", "Electrons between the atoms, as in an electride, count as an atom's unless the density has a maximum there.", "The values leave out spin–orbit coupling."], "values": {"mean_charges_e": {"La": 1.76, "Pt": -0.88, "Si": 1.42, "Sb": 0.31}, "charges_of_unlike_sites_e": {"Pt1": -0.84, "Pt2": -1.15, "Pt3": -0.63}, "mean_basin_volumes_Å3": {"La": 21.1, "Pt": 22.6, "Si": 9.5, "Sb": 21.9}}, "structure": {"origin_choice": 2, "cell": {"a": 5.564, "b": 8.628, "c": 8.707}, "sites": [["La", "4e", 0.25, 0.5036, 0.2327], ["Pt", "4e", 0.25, 0.0005, 0.6091], ["Pt", "4f", 0.0072, 0.25, 0.9663], ["Pt", "4f", 0.5024, 0.25, 0.5085], ["Si", "2a", 0.25, 0.25, 0.7416], ["Sb", "2b", 0.25, 0.75, 0.781]], "relaxed_in": "r²SCAN", "starting_structure": "a calculated one from the Alexandria database"}, "ground_state": {"method": "r²SCAN", "program": "our DFT code", "energy_above_hull_meV_per_atom": 57, "magnetic_order": "none"}, "run_times": {"this_property": ["Our DFT code, r²SCAN single point with Bader charges (20 atoms, 192 k-points): 32 s on 16 vCPUs (Intel Xeon)."]}}